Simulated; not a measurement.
{"formula": "La2Si2O7", "space_group": "P2_1/c", "property": "Seebeck coefficient against doping and temperature", "of": {"carriers": "electrons"}, "method": {"name": "Boltzmann equation at a constant relaxation time, on HSE06's bands with spin–orbit coupling, as our own script fitted them to its levels and r²SCAN's", "program": "The DFT code and BoltzTraP2 26.3.1", "known_error": "In our only tests with gaps over 1 eV in r²SCAN, on three oxides and TiCoSb, whose gaps reach 2.2 eV, it fell short of all 14 measured coefficients, typically by a third. Our checks add no k-points between the lines that a note describes, so a value can occasionally be off by several times what they show, above all where many bands cross near an edge, as in a supercell."}, "notes": ["Each mass is that of one parabolic band with as many electrons and the same conductivity or Seebeck coefficient.", "The values without an axis are for grains of all orientations side by side. In so low a symmetry the axes are the conductivity's principal ones, which are found anew at each doping and temperature.", "While one sign of carrier conducts, the coefficient depends on how the relaxation time changes with energy, and not on its length. The second set of values has scattering in proportion to the density of states, which in doped crystals missed measurements by more, nearly always falling short, and sometimes had the wrong sign.", "Doping only moves the Fermi level in the static crystal's bands, which is crude at 10²¹ per cm³. Phonon drag and polarons are left out, and whether the crystal can be so doped or so heated isn't calculated.", "The remaining notes are on the crystal's structure and ground state.", "A crystal with this formula and space group has been made, but this one began from another, predicted structure, and needn't have the same arrangement of atoms.", "The gap in r²SCAN is typically 20 to 30% too narrow, by our tests."], "caution": "Some of these results are doubtful; see the notes after them.", "structure": {"cell": {"a": 4.713, "b": 11.574, "c": 5.885, "beta": 95.57}, "sites": [["La", "4e", 0.3769, 0.1478, 0.5942], ["Si", "4e", 0.1382, 0.6086, 0.3656], ["O", "2a", 0, 0, 0], ["O", "4e", 0.1194, 0.1938, 0.2323], ["O", "4e", 0.2839, 0.5556, 0.1463], ["O", "4e", 0.3681, 0.6773, 0.5384]], "relaxed_in": "r²SCAN", "starting_structure": "a calculated one from the Open Quantum Materials Database"}, "values": {"net_doping_per_cm3": [1e+18, 1e+19, 1e+20, 1e+21], "seebeck_coefficient_microvolt_per_K": {"300 K": [-413, -220, -93, -40], "600 K": [-513, -318, -142, -63], "900 K": [-574, -378, -193, -90]}, "seebeck_coefficient_with_scattering_by_density_of_states_microvolt_per_K": {"300 K": [-371, -176, -76, 96], "600 K": [-463, -269, -108, 73], "900 K": [-518, -321, -137, 39]}, "seebeck_coefficient_by_axis_microvolt_per_K": {"best conducting": {"300 K": [-415, -222, -95, -53], "600 K": [-518, -323, -148, -83], "900 K": [-586, -389, -206, -111]}, "second": {"300 K": [-410, -220, -89, null], "600 K": [-510, -314, -138, null], "900 K": [-569, -372, -187, null]}, "third": {"300 K": [-414, -217, -93, 3], "600 K": [-510, -314, -137, -18], "900 K": [-564, -366, -178, -52]}}, "conductivity_over_relaxation_time_1e18_per_ohm_m_s": {"300 K": [0.051, 0.51, 4.7, 21], "600 K": [0.048, 0.48, 4.7, 21], "900 K": [0.042, 0.42, 3.9, 20]}, "conductivity_over_relaxation_time_by_axis_1e18_per_ohm_m_s": {"best conducting": {"300 K": [0.061, 0.6, 5.8, 32], "600 K": [0.059, 0.59, 5.9, 32], "900 K": [0.054, 0.54, 5.1, 30]}, "second": {"300 K": [0.046, 0.46, 4.1, 18], "600 K": [0.043, 0.43, 4.1, 17], "900 K": [0.037, 0.37, 3.4, null]}, "third": {"300 K": [0.046, 0.45, 4.1, 12], "600 K": [0.043, 0.42, 4.1, 13], "900 K": [0.036, 0.36, 3.3, 13]}}, "fermi_level_above_the_conduction_band_bottom_eV": {"300 K": [-0.06, 0.01, 0.13, 0.42], "600 K": [-0.18, -0.06, 0.11, 0.38], "900 K": [-0.33, -0.14, 0.06, 0.35]}, "conductivity_mass_in_electron_masses": {"300 K": [0.55, 0.56, 0.6, 1.4], "600 K": [0.58, 0.59, 0.6, 1.4], "900 K": [0.66, 0.67, 0.72, 1.4]}, "seebeck_mass_in_electron_masses": {"300 K": [0.53, 0.53, 0.71, 1.3], "600 K": [0.58, 0.59, 0.61, 1.1], "900 K": [0.62, 0.63, 0.65, 1.1]}, "highest_power_factor_over_relaxation_time_1e10_W_per_m_K2_s": {"300 K": 4.1, "600 K": 9.5, "900 K": 16}, "doping_at_that_power_factor_per_cm3": {"300 K": 1e+20, "600 K": 1e+20, "900 K": 1e+21}, "seebeck_coefficient_at_that_power_factor_microvolt_per_K": {"300 K": -87, "600 K": -145, "900 K": -90}, "with_a_coefficient_of_at_least_100_microvolt_per_K": {"highest_power_factor_over_relaxation_time_1e10_W_per_m_K2_s": {"300 K": 3.7, "900 K": 15}, "doping_at_that_power_factor_per_cm3": {"300 K": 8e+19, "900 K": 2e+20}, "seebeck_coefficient_at_that_power_factor_microvolt_per_K": {"300 K": -101, "900 K": -155}}, "gap_of_these_bands_eV": 6.29}, "ground_state": {"method": "r²SCAN", "program": "dft", "energy_above_hull_meV_per_atom": 57, "magnetic_order": "none"}, "notes_on_the_results": {"notes": ["The bands are r²SCAN's, corrected by a fit to HSE06's own levels at 49 k-points. Near the edges the fit misses a point that is left out of it by about 16 meV, on average.", "The bands have a gap of 6.29 eV, against a gap of 5.16 eV in r²SCAN with spin–orbit coupling. HSE06 places f bands only roughly, so these results would be unreliable if the narrow f bands of La lay near a band edge, which this calculation doesn't tell.", "Within 0.3 eV of their bottom, the conduction bands have minima at Γ (one valley).", "The sums count the calculated bands' states within 1.2 eV of the band edges, with BoltzTraP2's limit on the Fermi function's argument (fd._FD_XMAX) set to 60. For the second set, our script finds the mean squared velocity at each energy in bins of 0.005 meV, on up to eight randomly shifted k-meshes.", "BoltzTraP2 interpolated the bands from 621 k-points that symmetry leaves distinct, and misses further points near the edges by about 3 meV. The crystal's lattice planes lie up to 11.6 Å apart, so each k-point near a band edge was put on a line of 16 across the zone, at right angles to those planes. As a check, the sums were repeated with lines of half as many, and with a Fourier series that is smoother from one line to the next, each time with other random shifts. That changes the given tables of Seebeck coefficients and conductivities by 5% or less, with a coefficient's size taken as at least 86 μV/K and at most 500. Any that it changes by over 5%, or doesn't give, is null, as is an axis's coefficient wherever its conductivity is. So is any mass or power factor that rests on one, or itself changes by over 10%, or whose best doping isn't settled.", "The highest power factor is sought among the dopings of 10¹⁷ to 10²¹ per cm³ that give the coefficient the carriers' own sign, and leave the Fermi level within 0.5 eV of the gap. At 900 K it is still rising at one of those limits. At 300 and 900 K its coefficient is under 100 μV/K in size, so the carriers' own conduction of heat would leave a poor thermoelectric.", "The remaining notes are on the crystal's structure and ground state.", "The crystal lies 57 meV per atom above another structure of this formula, in space group P4_1."]}, "run_times": {"this_property": ["r²SCAN+SOC single point with band energies, 6 runs (22 atoms, 30 k-points): from 18 s (bands at 7 k-points) to 58 s (bands at 86 k-points) on 16 vCPUs (AMD EPYC), summing to 3.2 min.", "Gaussian-process model of a hybrid's correction to the bands, 4 runs: 2 to 3 s each on 4 vCPUs (AMD EPYC), summing to 9 s.", "HSE06+SOC single point with band energies, 3 runs (22 atoms, 12 k-points, light settings): from 2.3 min (bands at 12 k-points) to 2.8 min (bands at 18 k-points) on 16 vCPUs (AMD EPYC), summing to 7.7 min.", "r²SCAN+SOC single point with band energies, 6 runs (22 atoms, 30 k-points): from 39 s (bands at 81 k-points) to 1.8 min (bands at 80 k-points) on 16 vCPUs (Intel Xeon), summing to 7.1 min.", "BoltzTraP2, band interpolation and Boltzmann transport, 3 runs (22 atoms, 21 bands): from 22 s (333 irreducible k-points) to 54 s (621 irreducible k-points) on 4 vCPUs (AMD EPYC), summing to 1.7 min.", "BoltzTraP2, band interpolation and search for valleys (22 atoms, 21 bands, 143 irreducible k-points): 3 s on 4 vCPUs (AMD EPYC).", "Together these used 4.9 vCPU-hours."]}}